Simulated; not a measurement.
{"formula": "Be3Mn4Si3O12S", "space_group": "P-43n", "property": "the elastic constants, and the bulk, shear and Young's moduli", "method": {"name": "small strains, starting from the crystal as relaxed in revPBE", "program": "our DFT code", "run_in": "revPBE", "as_run": ["Our DFT code strained the relaxed crystal, in revPBE."], "in_general": "The cell is strained slightly along each independent direction, its atoms are relaxed, and the elastic constants are read from the stresses, in the ground state's own method and magnetic order. The moduli are Hill's means for a dense polycrystal at 0 K. They say how a perfect crystal gives at first, and nothing of when it yields or breaks. Our DFT code, VASP or ABINIT gives the forces and stresses, and our own scripts fit the constants to them. Outside our DFT code they also relax the atoms, and they correct VASP's stress for its cutoff."}, "notes": ["Our DFT code strained the relaxed crystal, in revPBE."], "structure": {"cell": {"a": 8.375}, "sites": [["Be", "6c", 0.25, 0.5, 0], ["Mn", "8e", 0.1679, 0.1679, 0.1679], ["Si", "6d", 0.25, 0, 0.5], ["O", "24i", 0.0857, 0.36, 0.6406], ["S", "2a", 0, 0, 0]], "relaxed_in": "revPBE", "starting_structure": "a calculated one from the Materials Project"}, "values": {"bulk_modulus_in_GPa": 105, "shear_modulus_in_GPa": 45, "Young's_modulus_in_GPa": 117}, "notes_on_the_results": {"notes": ["Elastic constants in GPa (atoms relaxed under strains of about 1%, averaged over magnetic domains): C₁₁ = 153, C₁₂ = 80.8, C₄₄ = 51.7.", "A polycrystal, by Hill's mean: bulk modulus 105 GPa, shear modulus 44.7 GPa, Young's modulus 117 GPa, Poisson's ratio 0.31."]}, "run_times": {"this_calculation": ["Our DFT code, revPBE relaxation in a fixed cell for the elastic constants, 5 runs (46 atoms, 36 k-points, spin-polarised): from 78 s (3 steps) to 2.7 min (5 steps) on 16 vCPUs, summing to 9.8 min."]}}